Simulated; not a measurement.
{"formula": "Rb2MgThSe4", "space_group": "P2/m", "property": "band gap", "method": {"name": "HSE06, without phonons or spin–orbit coupling, but for the values that name the coupling", "program": "dft", "known_error": "In our tests on 150 semiconductors to which it gave 1 to 4 eV, HSE06 missed the measured gap by 0.3 eV on average, and was up to about 1 eV too narrow in ionic ones."}, "notes": ["The change that spin–orbit coupling makes to the gap is from HSE06 made self-consistent with it.", "In our tests on 16 gaps under 4 eV, HSE06 with the coupling was 0.2 eV narrower than measured on average, and it can be 1 eV narrower in an ionic crystal."], "values": {"band_gap_eV": 2.63, "gap_type": "direct", "valence_top_at": "Γ", "conduction_bottom_at": "Γ", "least_direct_gap_eV": 2.63, "band_gap_with_spin_orbit_eV": 2.56, "least_direct_gap_with_spin_orbit_eV": 2.56}, "structure": {"cell": {"a": 7.162, "b": 4.272, "c": 8.3, "beta": 107.67}, "sites": [["Rb", "1a", 0, 0, 0], ["Rb", "1e", 0.5, 0.5, 0], ["Mg", "1f", 0, 0.5, 0.5], ["Th", "1g", 0.5, 0, 0.5], ["Se", "2m", 0.2237, 0, 0.6905], ["Se", "2n", 0.2604, 0.5, 0.2984]], "relaxed_in": "r²SCAN+rVV10", "starting_structure": "a calculated one from the Alexandria database"}, "ground_state": {"method": "r²SCAN+rVV10", "program": "dft", "energy_above_hull_meV_per_atom": 37, "band_gap_eV": 2.24, "band_gap_with_spin_orbit_eV": 2.18, "magnetic_order": "none"}, "run_times": {"this_property": ["HSE06 single point with band energies (8 atoms, 48 k-points, bands at 6 k-points): 21 s on 16 vCPUs (Intel Xeon).", "HSE06 single point (8 atoms, 16 k-points): 12 s on 16 vCPUs (Intel Xeon).", "HSE06+SOC single point (8 atoms, 16 k-points): 85 s on 16 vCPUs (Intel Xeon).", "Together these used 31 vCPU-minutes."]}}